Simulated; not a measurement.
{"formula": "SrRh2IrGa4", "space_group": "R-3m", "property": "relaxed structure and formation energy", "method": {"name": "r²SCAN", "program": "dft", "known_error": "On alloys and other crystals with few anions or none in our tests, it missed measured formation enthalpies by 0.05 eV per atom and volumes by 1.5% on average. Its competing phases and elements may have used any of our builds. Put on one zero, their energies agreed within 0.13 meV per atom in nine of ten, but about one magnetic run in fifty ended in another state."}, "notes": ["A learned potential took the relaxation's first steps, and DFT finished it. No distortion of lower symmetry was looked for, except any that an order of spins or orbitals brings, so the crystal may be unstable against one.", "The values with spin–orbit coupling rest on a further run, with no atom moved. All the others leave it out.", "The hull is built from a list of measured and predicted phases of these elements, in the same method. Most of those were relaxed by a learned potential and then loosely by DFT, which in a few left the potential's cell as it was.", "In our tests the cohesive energies of 22 transition metals missed by 0.4 eV per atom on average, and a compound carries its elements' errors in proportion.", "The states at the Fermi level are averaged over about 0.1 eV.", "A label such as Ga1 counts that element's sites, in the structure's order.", "The formation energy is relative to fcc Sr (ferromagnetic in r²SCAN, unlike the real metal; the moments lower that metal by about 8 meV per Sr atom), fcc Rh, fcc Ir and α-Ga.", "Our list of phases has no other structure of this formula, so none was compared."], "values": {"formation_energy_eV_per_atom": -0.61, "energy_above_hull_meV_per_atom": 88, "cohesive_energy_eV_per_atom": 4.51, "band_gap_eV": 0.0, "states_at_fermi_level_per_eV_per_atom": 0.42, "unenhanced_sommerfeld_coefficient_mJ_per_K2_per_mol_of_atoms": 0.98, "density_g_per_cm3": 8.89, "volume_Å3_per_atom": 17.86, "magnetic_order": "none", "formation_energy_with_spin_orbit_eV_per_atom": -0.603, "band_gap_with_spin_orbit_eV": 0.0, "states_at_fermi_level_with_spin_orbit_per_eV_per_atom": 0.42, "dimensions_of_bonding": 3, "is_polar": false, "nearest_neighbours_Å": {"Ir–Ga": 2.56, "Rh–Ga": 2.56, "Sr–Ga": 3.21}, "neighbours": {"Sr": "6 Ga at 3.21 Å [octahedron, angles 82 to 98°]", "Rh": "7 Ga (3 at 2.56, 3 at 2.57 and 1 at 2.69 Å) and 3 Ir at 3.00 Å", "Ir": "8 Ga (2 at 2.56 and 6 at 2.60 Å) and 6 Rh at 3.00 Å", "Ga1": "4 Rh (3 at 2.57 and 1 at 2.69 Å), 3 Ir at 2.60 Å and 3 Ga at 2.93 Å", "Ga2": "3 Rh at 2.56 Å, 1 Ir at 2.56 Å, 3 Ga at 2.93 Å and 3 Sr at 3.21 Å"}, "shortest_distances_of_other_pairs_Å": {"Sr–Rh": 3.78}, "lowest_mixture_of_other_formulas": [{"formula": "SrRh2Ga3", "space_group": "Cmcm", "share_of_atoms": 0.375, "formation_energy_eV_per_atom": -0.736, "structure_is_from": "OQMD"}, {"formula": "SrIr2Ga3", "space_group": "Cmcm", "share_of_atoms": 0.375, "formation_energy_eV_per_atom": -0.643, "structure_is_from": "OQMD"}, {"formula": "RhGa", "space_group": "Pm-3m", "share_of_atoms": 0.25, "formation_energy_eV_per_atom": -0.727, "structure_is_from": "the Materials Project"}], "energy_above_that_mixture_meV_per_atom": 88}, "structure": {"cell": {"a": 4.207, "c": 27.956}, "sites": [["Sr", "3a", 0, 0, 0], ["Rh", "6c", 0, 0, 0.2298], ["Ir", "3b", 0, 0, 0.5], ["Ga", "6c", 0, 0, 0.1334], ["Ga", "6c", 0, 0, 0.4084]], "relaxed_in": "r²SCAN", "before_relaxation": {"source": "a calculated one from the Alexandria database", "space_group": "R-3m", "cell": {"a": 4.255, "c": 27.96}, "sites": [["Sr", "3a", 0, 0, 0], ["Rh", "6c", 0, 0, 0.2302], ["Ir", "3b", 0, 0, 0.5], ["Ga", "6c", 0, 0, 0.133], ["Ga", "6c", 0, 0, 0.4069]]}}, "notes_on_the_results": {"notes": ["No lower state came from starting with parallel or opposed spins."]}, "run_times": {"relaxation_and_ground_state": ["The learned potential PET-MAD, first guess at the structure, which DFT may not use (8 atoms): 12 s on 4 vCPUs (AMD EPYC).", "r²SCAN single point, 8 runs (8 atoms): from 6 s (100 k-points, spin-polarised) to 17 s (338 k-points, spin-polarised, light settings) on 4 vCPUs, summing to 81 s.", "r²SCAN single point, 4 runs (16 atoms, spin-polarised, light settings): from 14 s to 27 s (both of those: 196 k-points) on 16 vCPUs, summing to 74 s.", "r²SCAN relaxation (8 atoms, 338 k-points, 5 steps): 9 s on 16 vCPUs (Intel Xeon).", "r²SCAN single point with band energies (8 atoms, 392 k-points, bands at 180 k-points): 13 s on 16 vCPUs (Intel Xeon).", "r²SCAN single point with density of states (8 atoms, 196 k-points, 1,568-point k-mesh for the density of states): 18 s on 4 vCPUs (Intel Xeon).", "r²SCAN+SOC single point with density of states (8 atoms, 196 k-points, 1,568-point k-mesh for the density of states): 26 s on 16 vCPUs (Intel Xeon).", "Together these used 40 vCPU-minutes."]}}